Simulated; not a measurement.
{"formula": "Ta4NbRu", "space_group": "Cmmm", "property": "Mössbauer parameters", "of": {"nucleus": "99Ru"}, "method": {"name": "r²SCAN", "program": "dft", "known_error": "In our tests its isomer shifts missed 11 measured ones by 0.06 mm/s on average, of a range of 1.9."}, "notes": ["The parameters are for atoms at rest. Velocities are for the γ ray of 89.4 keV. The coupling is eQVzz, for the excited level's tabulated quadrupole moment Q of +231 mb (Stone, IAEA, INDC(NDS)-0833, 2021).", "The isomer shift is against Ru metal, from the density at the nucleus by a straight line that is fitted to the measured shifts of 11 sites. Four of those are complex ions, which we calculated in salts of our own choice. We haven't compared this nucleus's calculated couplings with measured ones.", "Spin–orbit coupling is left out, which can move the gradients at and beside Ta. In our tests it moved some heavy elements' by next to nothing, and Bi's in Bi₂Se₃ by over half."], "caution": "The crystal's structure or ground state is in some doubt; see the notes after the results.", "structure": {"cell": {"a": 4.564, "b": 9.843, "c": 4.557}, "sites": [["Ta", "4i", 0, 0.3379, 0], ["Ta", "4j", 0, 0.1602, 0.5], ["Nb", "2a", 0, 0, 0], ["Ru", "2c", 0.5, 0, 0.5]], "relaxed_in": "r²SCAN", "starting_structure": "a guess, made by putting other elements into another crystal's structure, and relaxing or resizing it with learned potentials"}, "values": {"sites": {"Ru": {"isomer_shift_mm_per_s": 0.04, "quadrupole_coupling_mm_per_s": 0.37, "Vzz_1e21_V_per_m2": 4.79, "asymmetry": 0.43, "Vzz_axis": "along b"}}}, "ground_state": {"method": "r²SCAN", "program": "dft", "energy_above_hull_meV_per_atom": 0, "magnetic_order": "none"}, "notes_on_the_results": {"notes": ["By Löwdin's projections, Ru's d orbitals hold 7.25 electrons, and dxy + dx²−y² − (dxz + dyz)/2 − dz² is +0.07, with z along the axis of Vzz. These counts move charge from anions to cations, so they compare only between sites with like neighbours, and to about 0.03 electron. A positive imbalance makes Vzz more positive, but uneven p orbitals, which aren't counted, often outweigh it.", "The remaining notes are on the crystal's structure and ground state.", "Learned potentials relaxed some other structures of this formula and put them higher, and DFT didn't calculate them, so one may still be lower."]}, "run_times": {"this_property": ["r²SCAN single point with electric field gradients (6 atoms, 3,744 k-points): 16 s on 16 vCPUs (AMD EPYC).", "r²SCAN single point with electric field gradients (6 atoms, 1,792 k-points): 26 s on 4 vCPUs (AMD EPYC).", "r²SCAN single point (6 atoms, 896 k-points): 19 s on 4 vCPUs (AMD EPYC).", "Together these used 7.3 vCPU-minutes."]}}